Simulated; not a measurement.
{"formula": "ZrVO4", "space_group": "C2/m", "property": "surface energy and band edges", "of": {"face": "(0 0 1)", "terminations": ["O, with O at 0.12 Å and ZrV at 0.56 Å beneath it as cut", "O, with O at 0.12 Å and ZrV at 0.56 Å beneath it as cut"]}, "method": {"name": "r²SCAN+U (U = 1 eV on V) on a slab", "program": "dft"}, "notes": ["The cut breaks 8.1 V–O (2.20 Å) and 8.1 Zr–O (2.12 Å) bonds per nm², for the two new faces together.", "The slab's two sides end in the same planes, but their atoms may lie differently, so its energy and stress are their means, and any pair of numbers has one for each.", "In the slab, the orbitals that have a U started from the crystal's own filling. The free atoms were slightly shaken. The outer ions' other fillings weren't searched, and one may lie lower.", "The slab is bare and stoichiometric. A learned potential (PET-OMat) chose its cut and starting positions, from which r²SCAN+U relaxed it.", "The remaining notes are on the crystal's structure and ground state.", "r²SCAN+U can choose the wrong magnetic order, or give one to a crystal that really has none.", "A U can give moments to a compound with one d electron that really has none, as it does the metal SrVO₃, and VO₂, whose ions really pair."], "caution": "Some of these results are doubtful; see the notes after them.", "values": {"mean_surface_energy_J_per_m2": null, "ionisation_energy_eV": null, "electron_affinity_eV": null}, "structure": {"cell": {"a": 12.787, "b": 3.865, "c": 6.688, "beta": 107.46}, "sites": [["Zr", "4i", 0.1047, 0, 0.2123], ["V", "4i", 0.1951, 0, 0.7961], ["O", "4i", 0.0608, 0, 0.8799], ["O", "4i", 0.1284, 0, 0.5388], ["O", "4i", 0.2654, 0, 0.1387], ["O", "4i", 0.3448, 0, 0.7664]], "relaxed_in": "r²SCAN+U (U = 1 eV on V)", "starting_structure": "a calculated one from the Alexandria database", "slab": {"atoms": 96, "thickness_A": 12.8, "surface_cell": {"a": 7.73, "b": 12.79, "gamma": 90.0}}}, "ground_state": {"method": "r²SCAN+U", "program": "dft", "energy_above_hull_meV_per_atom": 56, "magnetic_order": "antiferromagnetic", "kind_of_order_is_decided_in_this_method": false}, "notes_on_the_results": {"notes": ["The slab, or the cell that it's set against, may not have kept the crystal's state of spins and orbitals. So its figures are unreliable, and none is given as a value.", "The remaining notes are on the crystal's structure and ground state.", "Another structure of this formula, one from Alexandria in space group P2/c, lies 51 meV per atom below the crystal.", "The magnetic order is undecided, since the lowest states are too close to rank with confidence.", "The gap depends on the order: in r²SCAN+U and on the same k-points, another state, with a net moment of 1.0 μB per formula unit, has a gap that is 0.08 eV narrower."], "on_the_method": {"known_error": "None applies, since it gives no value."}}, "run_times": {"this_property": ["The learned potential PET-OMat, first guess at the structure, which DFT may not use (24 atoms): 14 s on 4 vCPUs (AMD EPYC).", "The learned potential PET-OMat, screening and relaxations of candidate slabs, 3 runs (at most 96 atoms): from 73 s (1 face) to 12 min (13 faces) on 16 vCPUs (AMD EPYC), summing to 16 min.", "r²SCAN+U relaxation in a fixed cell, 11 runs (spin-polarised): from 33 s (24 atoms, 42 k-points, 6 steps) to 19 min (96 atoms, 6 k-points, cell with vacuum, 22 steps) on 16 vCPUs (AMD EPYC), summing to 48 min.", "r²SCAN+U single point, 15 runs (spin-polarised): from 8 s (24 atoms, 42 k-points) to 3.6 min (96 atoms, 12 k-points, cell with vacuum) on 16 vCPUs (AMD EPYC), summing to 14 min.", "r²SCAN+U single point with band energies, 3 runs (spin-polarised, cell with vacuum): from 3.2 min (72 atoms, 12 k-points, bands at 26 k-points) to 5.4 min (120 atoms, 6 k-points, bands at 17 k-points) on 16 vCPUs (AMD EPYC), summing to 13 min.", "r²SCAN+U single point with band energies (24 atoms, 30 k-points, bands at 1 k-point, spin-polarised): 18 s on 4 vCPUs (AMD EPYC).", "HSE06 single point with band energies (24 atoms, 30 k-points, bands at 4 k-points, spin-polarised): 56 s on 16 vCPUs (AMD EPYC).", "HSE06 single point, 3 runs (spin-polarised, cell with vacuum): from 33 min (72 atoms, 2 k-points) to 52 min (48 atoms, 4 k-points) on 16 vCPUs (AMD EPYC), summing to 2.0 h.", "Together these used 56 vCPU-hours.", "These runs were for 4 cuts of its faces together."]}}